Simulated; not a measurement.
{"formula": "Y5Ir2O12", "space_group": "C2/m", "property": "surface energy and band edges", "of": {"face": "(1 1 -2)", "termination": "O, with IrO4 at 0.32 Å beneath it as cut"}, "method": {"name": "r²SCAN on a slab", "program": "dft", "known_error": "Magnets with a gap are untested, and on ten faces of other crystals ionisation energies were on average 0.8 eV too low in r²SCAN and 0.4 eV off in HSE06, and up to 1.7 and 1.1 too low."}, "notes": ["Those differ slightly, which adds to the error of any difference between the runs, and can by itself fail a check.", "The slab was started in the crystal's magnetic order, and no other was tried at the face.", "The band edges given are the crystal's own.", "The surface stress is rough: in our test on one face of a metal, it went from 0.8 to 1.9 N/m with the mesh and the thickness.", "The moments are sizes, for each element's outermost atoms, however deep those lie. Each is within a sphere whose radius is about 0.4 of its atom's shortest bond, so a change in that bond at the face changes the value by that alone.", "The cut breaks 12.2 Y–O (2.30 to 2.40 Å) and 2.4 Ir–O (2.01 Å) bonds per nm², for the two new faces together.", "The slab's atoms weren't shaken in DFT, so any distortion that orders the orbitals at the face may have been missed. In our tests with a U on six faces whose ions have a choice of orbitals, shaking lowered two surface energies, by 12 and 23%.", "The slab is bare and stoichiometric. A learned potential (PET-OMat) chose its cut and starting positions, from which r²SCAN relaxed it, with its middle held. A reconstruction may have been missed.", "The values leave out spin–orbit coupling.", "The remaining notes are on the crystal's structure and ground state.", "The magnetic orders were compared without spin–orbit coupling, which is strong on Ir, and can change which is lowest.", "r²SCAN can choose the wrong magnetic order, or give one to a crystal that really has none."], "caution": "Some of these results are doubtful; see the notes after them.", "structure": {"cell": {"a": 12.3, "b": 5.955, "c": 7.185, "beta": 107.09}, "sites": [["Y", "2a", 0, 0, 0], ["Y", "4i", 0.3008, 0, 0.1388], ["Y", "4i", 0.3073, 0, 0.6694], ["Ir", "4h", 0, 0.2477, 0.5], ["O", "4i", 0.0001, 0, 0.32], ["O", "4i", 0.4999, 0, 0.6863], ["O", "8j", 0.152, 0.2492, 0.0735], ["O", "8j", 0.1656, 0.2655, 0.5844]], "relaxed_in": "r²SCAN", "starting_structure": "a calculated one from the Alexandria database", "slab": {"atoms": 228, "thickness_A": 18.5, "surface_cell": {"a": 11.97, "b": 13.67, "gamma": 91.2}}}, "values": {"surface_energy_J_per_m2": 1.05, "ionisation_energy_eV": 4.69, "electron_affinity_eV": 4.44, "work_function_eV": 4.57, "gap_at_face_eV": 0.0, "tensile_surface_stress_averaged_over_directions_N_per_m": 2.0, "outer_atoms_move_out_from_slab_middle_A": {"O": 0.01}, "moment_within_spheres_of_topmost_atoms_μB": {"Ir": 0.72}, "their_moment_within_spheres_in_the_crystal_μB": {"Ir": 0.62}}, "ground_state": {"method": "r²SCAN", "program": "dft", "energy_above_hull_meV_per_atom": 9, "magnetic_order": "antiferromagnetic"}, "notes_on_the_results": {"notes": ["The slab has no gap. That may be because its faces have states of their own, but also because its d or f electrons have filled other orbitals than in the crystal, so all its values are doubtful.", "HSE06 wasn't run on this slab, and so gives no band edges, but it gives the crystal a gap of 0.73 eV.", "The remaining notes are on the crystal's structure and ground state.", "The ground state's band edges weren't searched for again with spin–orbit coupling, so its gap with that may be too wide.", "Without a U, the gap in r²SCAN of a compound with moments on an open d shell can be several times too narrow."]}, "run_times": {"this_property": ["The learned potential PET-OMat, first guess at the structure, which DFT may not use (38 atoms): 16 s on 4 vCPUs (AMD EPYC).", "The learned potential PET-OMat, screening and relaxations of candidate slabs, 4 runs: from 2.3 min (at most 96 atoms, 1 face) to 7.8 min (at most 200 atoms, 7 faces) on 16 vCPUs (AMD EPYC), summing to 20 min.", "r²SCAN relaxation in a fixed cell, 9 runs (spin-polarised, cell with vacuum): from 91 s (76 atoms, 9 k-points, 6 steps) to 17 min (76 atoms, 24 k-points, 5 steps) on 16 vCPUs (AMD EPYC), summing to 56 min.", "r²SCAN relaxation in a fixed cell, 2 runs (spin-polarised, cell with vacuum): 11 min (228 atoms, 12 k-points, 5 steps) and 17 min (114 atoms, 24 k-points, 11 steps) on 32 vCPUs (AMD EPYC).", "r²SCAN single point, 4 runs (spin-polarised, cell with vacuum): from 4.8 min (152 atoms, 20 k-points) to 36 min (228 atoms, 20 k-points) on 32 vCPUs, summing to 64 min.", "r²SCAN single point, 13 runs (spin-polarised): from 38 s (76 atoms, 4 k-points, cell with vacuum) to 13 min (76 atoms, 40 k-points, cell with vacuum) on 16 vCPUs (AMD EPYC), summing to 52 min.", "HSE06 single point with band energies, 3 runs (38 atoms, 18 k-points, spin-polarised): from 1.7 min (bands at 4 k-points) to 2.3 min (bands at 15 k-points) on 32 vCPUs (AMD EPYC), summing to 6.0 min.", "PBEsol+U single point, 5 runs (38 atoms, 8 k-points, spin-polarised): 26 to 82 s each on 4 vCPUs (AMD EPYC), summing to 4.4 min.", "PBEsol+U search for the lowest filling of the orbitals (38 atoms, 8 k-points, spin-polarised, light settings): 3.4 min on 4 vCPUs (AMD EPYC).", "HSE06 single point with band energies (38 atoms, 18 k-points, bands at 4 k-points, spin-polarised): 16 min on 32 vCPUs (AMD EPYC).", "r²SCAN single point with band energies, 3 runs (spin-polarised): from 13 s (38 atoms, 18 k-points, bands at 1 k-point) to 4.8 min (114 atoms, 16 k-points, bands at 14 k-points, cell with vacuum) on 16 vCPUs (AMD EPYC), summing to 5.6 min.", "HSE06 single point, 3 runs (76 atoms, spin-polarised, cell with vacuum): from 96 min to 6.7 h (both of those: 6 k-points) on 32 vCPUs (AMD EPYC), summing to 10 h.", "Together these used 427 vCPU-hours.", "These runs were for 4 cuts of its faces together."]}}